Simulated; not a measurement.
{"formula": "La5Pt2Sn", "space_group": "I4/mcm", "property": "orbital make-up of the electronic states", "method": {"name": "r²SCAN, with Löwdin's projections of the states", "program": "our DFT code", "known_error": "In our tests on 61 crystals, our DFT code and VASP agreed within 0.05 eV on a centre and 1 point on a share nine times in ten, but another choice of orbitals often changes a share by 10 to 60% of itself, and typically moves a centre by 0.1 eV, or by 0.3 for an early metal's d and 0.7 for a metal's p."}, "notes": ["Our DFT code projects the states on free atoms' orbitals, made orthogonal by Löwdin's method, and our own script averages over energy, so counts and shares are approximate.", "A shell's centre is the mean energy of the middle 80% of its filled states, over all its element's atoms, and its marks are the means around their 10% and 90% points. Its count includes its share of the bonds, so a formally empty shell has one too.", "Energies are from the Fermi level, and states are counted down to −12 eV, or −17 for La 5d, Sn 5s and Sn 5p. A shell may have gaps between its marks, so its centre is a mean and needn't be a level. Weight in a distant band can pull a mark far out, and the centre too.", "Densities of states are of both spins, and are converged to about 5%, except beside narrow peaks and in dips. Those at the Fermi level are averaged over about 0.1 eV, so beside a steep edge they take in its tail.", "The rest of the states lies in shells that aren't named, such as most elements' outer s, or in no orbital, as between the atoms. Most metals' empty p shells aren't projected on, so their neighbours' counts and shares take in part of that weight.", "The d shell of La is wide enough to take in part of the neighbours' states, so its weight in the filled states and at the Fermi level can be too high.", "The f shell of La is empty in the free atom, so its count is mixed in from other states, and its weight in the filled states and at the Fermi level depends much on the projection.", "These states are calculated without spin–orbit coupling, which would split Pt 5d and Sn 5p."], "caution": "The crystal's structure or ground state is in some doubt; see the notes after the results.", "values": {"filled_shells": {"La 5d": {"electrons_per_atom": 2.1, "centre_eV": -1.92, "lower_mark_eV": -4.5, "upper_mark_eV": -0.2}, "La 4f": {"electrons_per_atom": 0.2, "centre_eV": -1.79, "lower_mark_eV": -3.9, "upper_mark_eV": -0.2}, "Pt 5d": {"electrons_per_atom": 8.8, "centre_eV": -3.59, "lower_mark_eV": -4.1, "upper_mark_eV": -2.9}, "Sn 5s": {"electrons_per_atom": 1.4, "centre_eV": -7.15, "lower_mark_eV": -7.3, "upper_mark_eV": -6.2}, "Sn 5p": {"electrons_per_atom": 3.0, "centre_eV": -1.74, "lower_mark_eV": -2.6, "upper_mark_eV": -0.7}}, "states_at_the_fermi_level_per_eV_per_atom": 0.83, "mean_states_per_eV_per_atom_in_ranges_from_the_fermi_level": {"−1.5 to 0 eV": 0.63, "−0.3 to 0 eV": 0.78, "0 to 0.3 eV": 0.84, "0 to 1.5 eV": 1.39}, "shares_at_the_fermi_level_percent": {"La 5d": 68, "La 4f": 8, "Sn 5p": 4, "Pt 5d": 4, "the rest": 15}, "states_at_the_fermi_level_per_eV_per_atom_of_its_element": {"La 5d": 0.9, "La 4f": 0.1, "Pt 5d": 0.13, "Sn 5s": 0.03, "Sn 5p": 0.28}}, "structure": {"cell": {"a": 8.261, "c": 14.054}, "sites": [["La", "4c", 0, 0, 0], ["La", "16l", 0.1587, 0.6587, 0.1371], ["Pt", "8h", 0.362, 0.862, 0], ["Sn", "4a", 0, 0, 0.25]], "relaxed_in": "r²SCAN", "starting_structure": "a calculated one from the Alexandria database"}, "ground_state": {"method": "r²SCAN", "program": "our DFT code", "energy_above_hull_meV_per_atom": 10, "magnetic_order": "ferromagnetic"}, "notes_on_the_results": {"notes": ["Within 1.5 eV of the Fermi level the density of states, per eV and atom and averaged over about 0.1 eV, is highest (1.90) at +0.70 eV. Within 1.5 eV of the Fermi level it is lowest (0.18) at −1.25 eV.", "The remaining notes are on the crystal's structure and ground state.", "DFT often gives a metal weak moments that the real one lacks, so this one's may not be real."]}, "run_times": {"this_property": ["Our DFT code, r²SCAN single point with density of states (16 atoms, 5×5×5 k-mesh, 10×10×10 k-mesh for the density of states, spin-polarised): 2.0 min on 16 vCPUs (AMD EPYC)."]}}